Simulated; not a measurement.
{"formula": "RuPdPt2", "space_group": "P4/mmm", "property": "relaxed structure and formation energy", "method": {"name": "r²SCAN", "program": "dft", "known_error": "On alloys and other crystals with few anions or none in our tests, it missed measured formation enthalpies by 0.05 eV per atom and volumes by 1.5% on average. Its competing phases and elements may have used any of our builds. Put on one zero, their energies agreed within 0.13 meV per atom in nine of ten, but about one magnetic run in fifty ended in another state."}, "notes": ["A learned potential took the relaxation's first steps, and DFT finished it. No distortion of lower symmetry was looked for, except any that an order of spins or orbitals brings, so the crystal may be unstable against one.", "The values with spin–orbit coupling rest on a further run, with no atom moved. All the others leave it out.", "The hull is built from a list of measured and predicted phases of these elements, in the same method. Most of those were relaxed by a learned potential and then loosely by DFT, which in a few left the potential's cell as it was.", "In our tests the cohesive energies of 22 transition metals missed by 0.4 eV per atom on average, and a compound carries its elements' errors in proportion.", "The states at the Fermi level are averaged over about 0.1 eV.", "The formation energy is relative to hcp Ru, fcc Pd (ferromagnetic in r²SCAN, unlike the real metal; the moments lower that metal by about 10 meV per Pd atom) and fcc Pt.", "Our list of phases has no other structure of this formula, so none was compared."], "values": {"formation_energy_eV_per_atom": -0.03, "energy_above_hull_meV_per_atom": 8, "cohesive_energy_eV_per_atom": 5.47, "band_gap_eV": 0.0, "states_at_fermi_level_per_eV_per_atom": 1.24, "unenhanced_sommerfeld_coefficient_mJ_per_K2_per_mol_of_atoms": 2.93, "density_g_per_cm3": 16.86, "volume_Å3_per_atom": 14.72, "magnetic_order": "none", "formation_energy_with_spin_orbit_eV_per_atom": -0.035, "band_gap_with_spin_orbit_eV": 0.0, "states_at_fermi_level_with_spin_orbit_per_eV_per_atom": 1.15, "dimensions_of_bonding": 3, "is_polar": false, "nearest_neighbours_Å": {"Ru–Pt": 2.69, "Pd–Pd": 2.74}, "neighbours": {"Ru": "8 Pt at 2.69 Å and 4 Ru at 2.74 Å [cuboctahedron]", "Pd": "4 Pd at 2.74 Å and 8 Pt at 2.82 Å [cuboctahedron]", "Pt": "4 Ru at 2.69 Å, 4 Pt at 2.74 Å and 4 Pd at 2.82 Å [cuboctahedron]"}, "shortest_distances_of_other_pairs_Å": {"Ru–Pd": 3.91}, "lowest_mixture_of_other_formulas": [{"formula": "PdPt", "space_group": "R-3m", "share_of_atoms": 0.5, "formation_energy_eV_per_atom": -0.04, "structure_is_from": "the Materials Project"}, {"formula": "RuPt", "space_group": "P4/nmm", "share_of_atoms": 0.5, "formation_energy_eV_per_atom": -0.037, "structure_is_from": "Alexandria"}], "energy_above_that_mixture_meV_per_atom": 8}, "structure": {"cell": {"a": 2.744, "c": 7.816}, "sites": [["Ru", "1a", 0, 0, 0], ["Pd", "1b", 0, 0, 0.5], ["Pt", "2h", 0.5, 0.5, 0.2383]], "relaxed_in": "r²SCAN", "before_relaxation": {"source": "a calculated one from the Alexandria database", "space_group": "P4/mmm", "cell": {"a": 2.773, "c": 7.863}, "sites": [["Ru", "1a", 0, 0, 0], ["Pd", "1b", 0, 0, 0.5], ["Pt", "2h", 0.5, 0.5, 0.2387]]}}, "notes_on_the_results": {"notes": ["Weak moments appear on a coarse mesh of k-points, but not on the finest."]}, "run_times": {"relaxation_and_ground_state": ["The learned potential PET-MAD, first guess at the structure, which DFT may not use (4 atoms): 13 s on 4 vCPUs (AMD EPYC).", "r²SCAN single point, 17 runs: from 8 s (4 atoms, 726 k-points, light settings) to 28 s (8 atoms, 384 k-points, spin-polarised, light settings) on 4 vCPUs (AMD EPYC), summing to 4.3 min.", "r²SCAN relaxation (4 atoms, 600 k-points, spin-polarised, 5 steps): 24 s on 4 vCPUs (AMD EPYC).", "r²SCAN relaxation, 2 runs (4 atoms, 3,468 k-points, spin-polarised, 5 steps): 21 to 22 s each on 16 vCPUs (AMD EPYC).", "r²SCAN single point with band energies (4 atoms, 726 k-points, bands at 333 k-points): 12 s on 4 vCPUs (AMD EPYC).", "r²SCAN single point with density of states (4 atoms, 2,250 k-points): 18 s on 4 vCPUs (AMD EPYC).", "r²SCAN+SOC single point with density of states (4 atoms, 2,250 k-points): 17 s on 16 vCPUs (AMD EPYC).", "Together these used 38 vCPU-minutes."]}}